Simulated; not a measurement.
{"material": "amorphous In₅₀Sn₂₈Al₁₆Zn₆ oxide", "nominal_atomic_percent": {"Al": 6.13, "In": 19.16, "O": 61.69, "Sn": 10.73, "Zn": 2.3}, "how_its_cells_were_made": "The learned potential PET-MAD-S 1.6 cooled 6 melts of about 102 atoms (starting temperature 3400 to 3900 K) at 75 to 86 K/ps, with its pressure corrected to DFT's, to 45% of their starting temperature, and then to 300 K in a few ps. VASP, in r²SCAN+rVV10 without spin, then relaxed each glass's atoms and volume at 0 K. Springs kept the hot anions from pairing. So fast a quench leaves more disorder than a real glass has, and the composition may really crystallise or unmix.", "cell": "Number 1 of 6. One cell's values scatter about the glass's.", "atoms_in_the_cell": {"Al": 6, "In": 20, "O": 63, "Sn": 11, "Zn": 2}, "structure": {"method": "A learned potential's quench, last relaxed in r²SCAN+rVV10 by our DFT code.", "cubic_cell_side_angstrom": 10.849, "positions_angstrom": {"Al": [[0.2, 0.98, 7.3], [1.29, 1.77, 10.09], [3.2, 0.6, 8.29], [0.63, 7.89, 8.51], [5.16, 6.77, 1.19], [8.19, 7.89, 1.29]], "In": [[5.31, 2.92, 1.08], [7.31, 4.77, 6.36], [3.75, 7.73, 9.27], [4.25, 3.93, 9.0], [3.28, 8.5, 3.34], [8.05, 10.2, 4.11], [4.24, 6.04, 6.52], [0.88, 7.05, 0.59], [7.09, 2.34, 3.52], [5.89, 9.36, 6.81], [1.42, 3.67, 6.08], [4.75, 2.61, 6.13], [5.88, 10.21, 0.99], [2.46, 10.04, 0.46], [9.55, 2.22, 1.15], [4.02, 5.09, 3.7], [9.66, 4.76, 8.61], [2.76, 9.59, 6.21], [7.34, 6.95, 3.95], [6.89, 7.14, 9.02]], "O": [[8.51, 5.35, 4.74], [5.75, 5.84, 4.86], [10.17, 10.15, 4.58], [3.38, 4.1, 5.61], [10.73, 7.2, 3.76], [7.79, 9.42, 0.36], [1.83, 8.37, 9.86], [3.87, 10.56, 2.41], [10.16, 9.12, 8.88], [10.05, 8.39, 0.98], [6.09, 3.76, 10.08], [10.46, 7.64, 6.85], [8.14, 5.99, 7.84], [8.42, 3.15, 7.67], [8.77, 3.82, 10.35], [8.87, 1.1, 10.31], [3.77, 1.14, 4.95], [1.43, 0.88, 3.15], [8.54, 6.0, 2.22], [2.01, 7.83, 7.25], [2.37, 3.45, 9.91], [0.31, 1.97, 8.66], [5.27, 6.68, 10.28], [9.63, 0.36, 2.28], [3.72, 2.2, 7.83], [1.72, 0.1, 7.35], [0.54, 0.09, 0.02], [10.02, 3.15, 3.11], [3.33, 5.74, 8.4], [4.14, 10.05, 7.79], [6.57, 1.24, 8.06], [7.72, 8.51, 5.58], [9.42, 0.17, 7.06], [0.6, 2.67, 0.61], [5.75, 5.08, 1.55], [6.63, 0.1, 5.66], [6.71, 2.88, 5.5], [6.43, 7.76, 1.98], [2.77, 0.74, 9.94], [0.34, 1.94, 5.78], [6.58, 0.28, 2.9], [5.04, 2.9, 3.22], [8.58, 8.54, 2.98], [1.6, 8.7, 1.93], [4.51, 9.12, 5.02], [5.47, 4.41, 7.32], [2.98, 6.65, 4.93], [4.33, 9.06, 0.14], [2.53, 5.77, 0.26], [2.43, 3.8, 3.09], [0.1, 6.42, 9.48], [3.9, 6.79, 2.4], [0.55, 5.14, 4.96], [7.43, 9.05, 8.27], [5.23, 7.53, 7.64], [7.6, 3.07, 1.68], [0.59, 4.67, 7.62], [0.34, 5.3, 1.7], [6.05, 1.24, 0.08], [8.02, 6.7, 10.72], [8.63, 1.45, 4.66], [3.32, 2.38, 1.17], [1.62, 8.92, 4.61]], "Sn": [[9.62, 10.09, 10.61], [7.62, 4.94, 0.75], [1.93, 4.05, 1.12], [3.17, 1.76, 3.1], [9.04, 8.97, 7.12], [10.09, 5.2, 3.41], [10.68, 9.05, 2.96], [10.55, 1.31, 3.95], [1.04, 7.07, 5.45], [7.35, 2.19, 9.59], [7.87, 1.5, 6.58]], "Zn": [[1.66, 5.15, 9.17], [5.11, 10.77, 4.16]]}}, "density": {"method": "The volume that VASP's r²SCAN+rVV10 gave after the learned potential's quench.", "known_error": "It was 4% from the measured density (root mean square) in 45 oxide glasses and dense films.", "g_per_cm3": 6.37}, "thermal_conductivity": {"method": "Calculated by the harmonic theory of Allen and Feldman, in r²SCAN+rVV10 without spin, by our plane-wave PAW DFT code. That relaxed the cell's atoms again at its volume, to 0.003 eV/Å, and found its force constants by perturbation theory, at 500 eV and Γ. They were interpolated to 4×4×4 wavevectors, with the long-ranged forces of the Born charges. A mode's diffusivity sums its couplings to the others by the heat flux, and we gave that sum's delta function a Gaussian's standard deviation of 1.1 meV, which is four spacings of the lower half of the modes. The modes have Bose–Einstein statistics, and the structure is frozen at every temperature. Anharmonicity, the long free paths of sound waves, any electrons' heat and a film's interfaces are left out.", "known_error": "It usually reads low, and it failed its check on films. For about 55 bulk oxide glasses at room temperature, it gave a median 0.8 of the measured value, and 0.65 to 1.1 for eight in ten. About a quarter of those were measured as diffusivities, which we multiplied by our own heat capacities. For 19 oxide and nitride films the median was 0.8 too, but that range was 0.5 to 1.6, and it predicted the changes between one laboratory's films no better than assuming none. In–Zn and In–Ga–Zn oxides read 0.45 to 0.75, and no oxide of Hf or Zr could be checked. Other temperatures are nearly unchecked, and the cold values can be much lower still, as Si₃N₄'s was at 100 K.", "cautions": ["Some of these results are doubtful; see the notes after them."], "at_300_k_w_per_m_k": 0.834, "along_x_y_and_z_at_300_k_w_per_m_k": [0.847, 0.802, 0.853], "by_temperature_w_per_m_k": {"100 K": 0.449, "150 K": 0.599, "200 K": 0.707, "250 K": 0.782, "300 K": 0.834, "400 K": 0.898, "500 K": 0.933, "600 K": 0.953}, "notes_on_the_results": {"cautions": ["In this cell, some interpolated modes away from Γ are imaginary, and are left out."]}}, "dielectric_response": {"method": "Perturbation theory in r²SCAN+rVV10 by our DFT code, on a shifted 2×2×2 mesh, with the ions' part from the harmonic modes at Γ. One soft mode can dominate that part in a cell.", "known_error": "These weren't themselves checked against measurements. In 356 oxide cells both constants were a median 2% above those of a method in VASP, whose static constant erred by about 25% against measured oxides. That one was 1.6 to 1.8 times too high for five of nine films with much La or Zr, and only 0.4 to 0.6 of the four highest measured constants, those of Nb₂O₅, SrTa₂O₆, LaLuO₃ and a bismuth borate.", "electronic_dielectric_constant": 4.25, "static_dielectric_constant": 19.1, "mean_born_charges_e": {"Al": 2.92, "In": 3.29, "O": -2.1, "Sn": 4.08, "Zn": 2.01}}, "run_times": ["r²SCAN+rVV10 relaxation, perturbation theory with a field and Allen–Feldman sums in our DFT code (102 atoms): 634 s on 16 vCPUs (AMD EPYC)."]}